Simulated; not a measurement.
{"formula": "CeThPt6", "space_group": "P4/mmm", "property": "plasma frequency and Fermi velocity", "method": {"name": "r²SCAN", "program": "The DFT code and BoltzTraP2 26.3.1", "known_error": "In our tests on 28 metals, its plasma frequencies missed the measured ones by 13% in the median and were mostly too high, most of all in the magnets Fe and FeSn, at 1.7 and 2.6 times the measured."}, "notes": ["The sums over the Fermi surface are at 300 K, without spin–orbit coupling. The plasma frequency is Drude's, unscreened. All electrons are taken to have one mean free path λ, which isn't calculated. Correlations that make electrons heavier are left out.", "These are the figures of the magnetic order that is given, and can change much with that order.", "Where Ce's 4f states lie at the Fermi level, their correlation can make the real velocity and plasma frequency far lower.", "The remaining notes are on the crystal's structure and ground state.", "r²SCAN leaves the 4f electron of trivalent Ce at the Fermi level, which can make an insulator a metal. A partly filled 4f shell has several states in r²SCAN, and a calculation can end in one that is up to 0.1 eV per atom above the lowest.", "r²SCAN can give a metal moments that are too large, or that the real one lacks, and can choose the wrong order."], "caution": "Some of these results are doubtful; see the notes after them.", "structure": {"cell": {"a": 4.188, "c": 8.367}, "sites": [["Ce", "1a", 0, 0, 0], ["Th", "1b", 0, 0, 0.5], ["Pt", "1c", 0.5, 0.5, 0], ["Pt", "1d", 0.5, 0.5, 0.5], ["Pt", "4i", 0, 0.5, 0.2482]], "relaxed_in": "r²SCAN", "starting_structure": "a calculated one from the Alexandria database"}, "values": {"plasma_frequency_eV": 2.98, "rms_fermi_velocity_1e5_m_per_s": 2.69, "resistivity_times_mean_free_path_1e-16_ohm_m2": 33.3, "lowest_plasma_frequency_eV": 2.85, "highest_plasma_frequency_eV": 3.05, "resistivity_times_mean_free_path_along_best_axis_1e-16_ohm_m2": 29.7, "resistivity_times_mean_free_path_along_worst_axis_1e-16_ohm_m2": 44.4}, "ground_state": {"method": "r²SCAN", "program": "dft", "energy_above_hull_meV_per_atom": 3, "magnetic_order": "antiferromagnetic"}, "notes_on_the_results": {"notes": ["The plasma frequency is 3.05 eV in the ab plane and 2.85 along c, with a root mean square of 2.98. On their own k-mesh, these sums have 0.86 states per eV and atom at the Fermi level.", "The resistivity times λ is 29.7 × 10⁻¹⁶ Ω m² in the ab plane and 44.4 along c, with a harmonic mean of 33.3.", "A check of the slopes at some points suggests that the interpolation makes the plasma frequency about 5% too low."]}, "run_times": {"this_property": ["r²SCAN single point with band energies, 53 runs (16 atoms, 288 k-points, spin-polarised): from 15 s (bands at 40 k-points) to 71 s (bands at 311 k-points) on 16 vCPUs (AMD EPYC), summing to 45 min.", "BoltzTraP2, band interpolation and Boltzmann transport, 5 runs (16 atoms, 20 bands): from 10 s (40 irreducible k-points) to 31 s (1,224 irreducible k-points) on 4 vCPUs, summing to 95 s.", "BoltzTraP2, band interpolation and Boltzmann transport, 2 runs (16 atoms, 20 bands): 70 s (3,168 irreducible k-points) and 5.9 min (8,712 irreducible k-points) on 32 vCPUs.", "Together these used 16 vCPU-hours."]}}